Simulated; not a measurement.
{"formula": "NdScGe", "space_group": "I4/mmm", "property": "electric field gradients and quadrupole couplings", "method": {"name": "r²SCAN", "program": "our DFT code", "known_error": "In our tests on 74 crystals, none a known magnet or with a U, 83 quadrupole couplings lay typically 10% from the measured ones, but small ones can be far off, and in four salts with nearly degenerate d orbitals Fe's Mössbauer splittings were mostly 1.6 to 3 times too large."}, "notes": ["The gradients are for atoms at rest. Vzz is the tensor's principal value of largest size. A coupling is the size of eQVzz/h, for the isotope's tabulated quadrupole moment Q (Stone, IAEA, INDC(NDS)-0833, 2021).", "The gradients are those of the magnetic state, whose order, uneven filling of the orbitals or slight distortion can give a site a gradient or an asymmetry that the structure's symmetry forbids. Where it makes a site's atoms differ, the largest is given. An NQR line leaves out the hyperfine field of that order, which would split it.", "In our tests on five metals of lanthanides with 4f in the core, each relaxed in both codes, our DFT code's and VASP's gradients at atoms other than the lanthanide and Pt differed by up to a quarter, and small ones and their asymmetries by more.", "Any hyperfine field from the 4f moments of Nd is left out.", "The remaining notes are on the crystal's structure and ground state.", "Nd is calculated as trivalent, with its 4f electrons held in the core, so their moment and levels are left out. Its PAW file is pslibrary's, regenerated with an added f projector that was set by agreement with VASP.", "r²SCAN can give a metal moments that are too large, or that the real one lacks, and can choose the wrong order."], "caution": "Some of these results are doubtful; see the notes after them.", "values": {"sites": {"Nd": {"Vzz_1e21_V_per_m2": null}, "Sc": {"Vzz_1e21_V_per_m2": 1.21, "asymmetry": 0.92, "Vzz_axis": "at right angles to c", "isotope": "45Sc", "quadrupole_coupling_size_MHz": 6.41, "highest_NQR_line_MHz": 1.25}, "Ge": {"Vzz_1e21_V_per_m2": -0.78, "asymmetry": 0.0, "isotope": "73Ge", "quadrupole_coupling_size_MHz": 3.72, "highest_NQR_line_MHz": 0.62}}}, "structure": {"cell": {"a": 4.316, "c": 15.998}, "sites": [["Nd", "4e", 0, 0, 0.1774], ["Sc", "4c", 0, 0.5, 0], ["Ge", "4e", 0, 0, 0.3781]], "relaxed_in": "r²SCAN", "starting_structure": "a calculated one from the Materials Project"}, "ground_state": {"method": "r²SCAN", "program": "our DFT code", "energy_above_hull_meV_per_atom": 0, "magnetic_order_without_4f_moments": "ferromagnetic"}, "notes_on_the_results": {"notes": ["In 10²¹ V/m², Vzz comes out as −1.66 (asymmetry 0.00) at Nd. That isn't given as a value, since the 4f electrons are frozen as a round shell, which leaves out their own gradient.", "At Ge, a coarser mesh of k-points may change the gradient by up to a quarter, or by 0.04 × 10²¹ V/m² where it is small.", "Where the asymmetry is near 1, Vzz's sign and axis say little."]}, "run_times": {"this_property": ["Our DFT code, r²SCAN single point with electric field gradients, 2 runs (6 atoms, spin-polarised): 23 s (1,600 k-points) and 35 s (2,700 k-points) on 16 vCPUs (AMD EPYC)."]}}